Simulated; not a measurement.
{"formula": "TiMnFeSi", "space_group": "F-43m", "property": "optical response and colour of a metal", "method": {"name": "r²SCAN", "program": "dft", "known_error": "In our tests on 21 metals, its reflectance near 633 nm missed the measured one by 4 percentage points in the median, but by 19 to 28 in copper, TiN and AuAl₂, and in an earlier test by 38 in VN."}, "notes": ["The spectrum is that of independent particles, without local fields or spin–orbit coupling. The free electrons' damping isn't calculated, but taken as 0.1 eV. The transitions between bands are smeared by 0.1 eV, and their lifetimes, which would smooth peaks and dips, are left out.", "A reflectance is a flat surface's at normal incidence, and the colour is that of its mirror reflection in daylight. They and ε are means over polarisations. The film is free-standing and has that mean ε, and the sunlight is AM1.5G. The sphere is far smaller than the wavelength, and a value for a range is a mean over photon energy.", "These are the figures of the magnetic order that is given, and can change much with that order. The plasma energy and colour can be far off if the moments are false.", "The lowest plasmon is taken as the first energy at which ε₁ rises through zero with an ε₂ under 2, or under 5 if that zero is sharp. The strongest peak of energy loss can lie far higher. Over 8 eV ε₁ often grazes zero, so the plasmon can be many eV wide, and another zero could have counted. Its energy hasn't been tested against measurement.", "The remaining notes are on the crystal's structure and ground state.", "r²SCAN puts the magnetic metals Cr, Fe and Co too low in energy beside many of their compounds, so one that has been made can seem unstable, most of all where that element is among its competing phases.", "r²SCAN can give a metal moments that are too large, or that the real one lacks, and can choose the wrong order."], "structure": {"cell": {"a": 5.693}, "sites": [["Ti", "4a", 0, 0, 0], ["Mn", "4c", 0.25, 0.25, 0.25], ["Fe", "4d", 0.75, 0.75, 0.75], ["Si", "4b", 0.5, 0.5, 0.5]], "relaxed_in": "r²SCAN", "starting_structure": "a calculated one from the Open Quantum Materials Database"}, "values": {"unscreened_plasma_energy_of_free_electrons_eV": 2.83, "lowest_plasmon_eV": 21.41, "interband_onset_eV": null, "reflectance_percent": {"450 nm": 55, "550 nm": 56, "633 nm": 54, "650 nm": 54}, "permittivity_at_633_nm": {"ε1": 24, "ε2": 27}, "interband_ε2": {"0.5 eV": 26, "0.75 eV": 5.4, "1 eV": 5.9, "1.25 eV": 10, "1.5 eV": 14, "2 eV": 27, "3 eV": 25, "5 eV": 12}, "colour_CIELAB": {"L*": 79, "a*": 0, "b*": 0, "C*": 1}, "sunlight_absorbed_by_an_opaque_piece_percent": 49, "daylight_through_a_10_nm_film_percent": 14, "absorption_of_a_small_sphere_in_water_um2_per_um3": {"400 to 700 nm": 7.0, "700 to 1350 nm": 1.7}, "mean_interband_ε2_from_800_to_2500_nm": 10}, "ground_state": {"method": "r²SCAN", "program": "dft", "energy_above_hull_meV_per_atom": 101, "magnetic_order": "ferromagnetic"}, "notes_on_the_results": {"notes": ["The mean ε₁ first rises through zero at 0.73 eV, but with an ε₂ of 8.6 that is too damped to count as a plasmon. The lowest zero that is sharp, or has little loss, is the plasmon at 21.41 eV.", "Up to 8 eV, the mean ε₂ of the transitions between bands has a local peak of 31 at 2.2 eV. It is already over 1 at 0.3 eV, the lowest energy that is looked at, so no onset is given. A clear window, in which it stays under 1 just above the plasmon, is looked for only where the plasmon lies under 5 eV.", "Between 0.5 and 5 eV, a small sphere of it in water absorbs with its most prominent peak at 0.73 eV, where its cross-section for each volume is 7.8 μm² per μm³ and ε is −0.21 + 8.8i. By 5 eV that cross-section has risen further, to 43. The sphere's plasmon needs ε₁ near −3.5 and a small ε₂."]}, "run_times": {"this_property": ["r²SCAN single point with independent-particle optics (4 atoms, 17×17×17 k-mesh, 31 empty bands, k·p interpolation between the k-points, spin-polarised): 4.5 min on 4 vCPUs (Intel Xeon)."]}}